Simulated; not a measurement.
{"material": "amorphous Ge₄₂As₂₈Se₃₀", "nominal_atomic_percent": {"As": 28.0, "Ge": 42.0, "Se": 30.0}, "how_its_cells_were_made": "A learned potential (a NEP) cooled 6 melts of about 100 atoms (starting temperature 1200 K) at 0.7 K/ps, under 0.3 GPa, and another, PET-MAD, annealed them. VASP, in r²SCAN+rVV10 without spin, then relaxed each glass's atoms and volume at 0 K. The melts were cooled under a load, which was chosen to bring six trial glasses near their measured densities. So fast a quench leaves more disorder than a real glass has, and the composition may really crystallise or unmix.", "cell": "Number 3 of 6. One cell's values scatter about the glass's.", "atoms_in_the_cell": {"As": 28, "Ge": 42, "Se": 30}, "structure": {"method": "A learned potential's quench, last relaxed in r²SCAN+rVV10 by our DFT code.", "cubic_cell_side_angstrom": 13.665, "positions_angstrom": {"As": [[11.97, 6.42, 6.11], [12.53, 7.77, 11.71], [1.89, 0.23, 5.4], [1.22, 0.68, 8.45], [3.26, 3.29, 10.9], [7.5, 7.19, 4.24], [0.8, 12.84, 2.14], [2.04, 11.66, 6.52], [5.72, 5.54, 6.74], [4.03, 10.47, 3.16], [8.05, 5.36, 5.81], [3.01, 13.54, 3.14], [1.08, 1.77, 0.93], [1.77, 7.74, 5.44], [12.98, 2.4, 11.52], [12.28, 11.34, 8.52], [12.44, 11.94, 10.89], [1.62, 10.52, 2.87], [7.17, 6.61, 0.19], [4.35, 9.21, 13.12], [6.44, 8.89, 0.82], [13.23, 4.07, 9.7], [3.99, 3.84, 4.1], [10.35, 9.97, 9.24], [12.12, 10.38, 4.62], [1.69, 3.06, 8.97], [12.36, 2.31, 1.23], [5.58, 10.0, 7.0]], "Ge": [[9.52, 2.43, 11.96], [7.28, 11.65, 4.08], [9.72, 7.7, 3.23], [10.79, 13.08, 7.63], [4.05, 2.04, 6.01], [3.89, 0.91, 10.82], [0.85, 10.02, 5.08], [5.6, 7.91, 5.71], [6.45, 1.42, 13.64], [6.32, 0.73, 11.26], [1.33, 8.61, 1.2], [6.32, 5.91, 2.44], [3.79, 8.15, 4.02], [9.27, 9.23, 7.15], [5.13, 8.4, 9.38], [11.56, 7.88, 9.5], [0.12, 9.9, 11.36], [12.34, 4.85, 1.43], [8.01, 10.05, 13.01], [3.06, 2.26, 2.37], [4.24, 11.38, 5.46], [13.61, 6.59, 4.25], [8.33, 13.03, 8.05], [7.18, 10.15, 10.69], [11.5, 10.52, 1.99], [7.76, 11.09, 6.49], [7.78, 12.56, 10.41], [10.18, 3.38, 7.43], [9.35, 13.08, 3.94], [10.6, 3.05, 4.89], [1.42, 3.06, 12.56], [8.62, 6.91, 7.74], [11.41, 12.68, 5.26], [12.65, 2.4, 3.65], [13.42, 0.1, 4.22], [0.44, 0.18, 10.76], [2.4, 7.33, 10.31], [9.55, 7.01, 0.7], [8.06, 1.89, 7.81], [0.46, 6.01, 11.11], [8.52, 12.28, 0.32], [10.8, 8.44, 5.37]], "Se": [[7.54, 2.61, 10.32], [8.28, 2.83, 0.39], [2.2, 3.8, 6.82], [10.41, 13.02, 1.69], [4.05, 6.67, 2.17], [1.94, 9.62, 9.88], [4.37, 7.15, 11.77], [0.65, 4.3, 3.78], [5.0, 10.91, 11.59], [10.37, 4.92, 3.37], [5.88, 2.89, 7.56], [10.16, 9.03, 13.14], [9.18, 10.0, 2.73], [12.77, 7.75, 2.28], [5.6, 13.32, 5.23], [9.95, 6.15, 9.59], [6.24, 3.68, 3.33], [13.28, 7.54, 7.86], [3.54, 0.13, 8.61], [8.66, 1.61, 4.42], [2.35, 13.26, 12.1], [6.48, 13.1, 1.28], [11.64, 1.54, 8.31], [10.7, 5.28, 13.22], [1.1, 5.31, 13.3], [9.49, 13.4, 11.99], [3.4, 6.85, 8.26], [6.6, 6.29, 8.9], [0.6, 10.55, 13.55], [4.43, 2.63, 0.37]]}}, "density": {"method": "The volume that VASP's r²SCAN+rVV10 gave after the learned potential's quench.", "known_error": "It was about 4% under the measured density in 32 chalcogenide glasses and films.", "g_per_cm3": 4.89}, "thermal_conductivity": {"method": "Calculated by the harmonic theory of Allen and Feldman, in r²SCAN+rVV10 without spin, by our plane-wave PAW DFT code. That relaxed the cell's atoms again at its volume, to 0.003 eV/Å, and found its force constants by perturbation theory, at 300 eV and Γ. They were interpolated to 4×4×4 wavevectors, with the long-ranged forces of the Born charges. A mode's diffusivity sums its couplings to the others by the heat flux, and we gave that sum's delta function a Gaussian's standard deviation of 0.47 meV, which is four spacings of the lower half of the modes. The modes have Bose–Einstein statistics, and the structure is frozen at every temperature. Anharmonicity, the long free paths of sound waves, any electrons' heat and a film's interfaces are left out.", "known_error": "It usually reads low, and it failed its check on changes. For about 35 chalcogenide glasses and films at room temperature, it gave a median of about 0.75 of the measured value, and 0.6 to 1.15 for eight in ten. Most bulk selenides read about 0.7, as did Ge₂Sb₂Te₅, the best-measured film, while one laboratory's films and two Te-rich glasses mostly read high. It followed the changes among bulk Ge–Ga–Se glasses, but among like tellurides it did worse than assuming none. Other temperatures are unchecked, and many such glasses soften or crystallise below 600 K.", "at_300_k_w_per_m_k": 0.215, "along_x_y_and_z_at_300_k_w_per_m_k": [0.236, 0.208, 0.2], "by_temperature_w_per_m_k": {"100 K": 0.186, "150 K": 0.202, "200 K": 0.209, "250 K": 0.213, "300 K": 0.215, "400 K": 0.217, "500 K": 0.218, "600 K": 0.218}}, "dielectric_response": {"method": "Perturbation theory in r²SCAN+rVV10 by our DFT code, on one shifted k-point, with the ions' part from the harmonic modes at Γ. One soft mode can dominate that part in a cell.", "known_error": "These weren't checked against measurements, and defect levels in a quenched cell's gap can inflate them. In 99 chalcogenide cells the electronic constant was a median 6% above that of a method in VASP, and the static one 9%. In this cell, the program warned that the k-points may be too few for this response.", "electronic_dielectric_constant": 15.7, "static_dielectric_constant": 24.3, "mean_born_charges_e": {"As": -0.13, "Ge": 1.58, "Se": -2.09}}, "run_times": ["r²SCAN+rVV10 relaxation, perturbation theory with a field and Allen–Feldman sums in our DFT code (100 atoms): 992 s on 16 vCPUs (AMD EPYC)."]}